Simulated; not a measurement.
{"formula": "RbMgScF6", "space_group": "Imma", "property": "Bader charges", "method": {"name": "r²SCAN, with Bader's analysis of the density", "program": "our DFT code", "known_error": "In our tests on over 100 crystals, our DFT code's and VASP's mean charges of an element differed by 0.01 e in the median, and by about 0.3 e at most, in perchlorates, where our DFT code's match a calculation with all the electrons."}, "notes": ["Sites are numbered by element in the order of the structure's list, and are given only where an element's atoms differ by 0.05 e or more.", "A Bader charge is not an oxidation state: in a salt it's usually smaller, and in an alloy it also counts how the atoms share the space.", "Our own script averages the atoms' charges, and gives any maximum of the density on a bond between two like atoms of a non-metal or metalloid to those atoms.", "The remaining notes are on the crystal's structure and ground state.", "The gap of a halide in r²SCAN is typically 25 to 35% too narrow, by our tests."], "values": {"mean_charges_e": {"Rb": 0.94, "Mg": 1.8, "Sc": 2.25, "F": -0.83}, "charges_of_unlike_sites_e": {"F1": -0.89, "F2": -0.79, "F3": -0.83}, "mean_basin_volumes_Å3": {"Rb": 30.1, "Mg": 4.4, "Sc": 8.0, "F": 16.2}}, "structure": {"cell": {"a": 7.288, "b": 7.575, "c": 10.54}, "sites": [["Rb", "4e", 0, 0.25, 0.5766], ["Mg", "4c", 0.25, 0.25, 0.25], ["Sc", "4a", 0, 0, 0], ["F", "4e", 0, 0.25, 0.3085], ["F", "4e", 0, 0.25, 0.9272], ["F", "16j", 0.2012, 0.0633, 0.1203]], "relaxed_in": "r²SCAN", "starting_structure": "a calculated one from the Alexandria database"}, "ground_state": {"method": "r²SCAN", "program": "our DFT code", "energy_above_hull_meV_per_atom": 21, "magnetic_order": "none"}, "notes_on_the_results": {"notes": ["The basins leave out 4% of the cell, where the density is under 0.001 electrons per bohr³."]}, "run_times": {"this_property": ["Our DFT code, r²SCAN single point with Bader charges (18 atoms, 5×5×5 k-mesh): 30 s on 4 vCPUs (Intel Xeon)."]}}